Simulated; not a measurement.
{"formula": "BeB2C2", "space_group": "Pmmn", "property": "band gap", "method": {"name": "HSE06, without phonons or spin–orbit coupling, but for the values that name the coupling", "program": "dft", "known_error": "In our tests on 150 semiconductors to which it gave 1 to 4 eV, HSE06 missed the measured gap by 0.3 eV on average, and was up to about 1 eV too narrow in ionic ones."}, "notes": ["HSE06's band edges were sought on its k-mesh, at points where the ground state's bands lie at or near their edges, and where its own levels pointed to a narrower gap. So a place that symmetry doesn't fix is usually taken from those bands, and is only rough.", "Coordinates of k are in the reciprocal axes of the conventional cell."], "values": {"band_gap_eV": 1.1, "gap_type": "indirect", "valence_top_at": "near k = (0, 0.33, 0)", "conduction_bottom_at": "near k = (0.29, 0, 0)", "least_direct_gap_eV": 1.67, "least_direct_gap_at": "near k = (0.23, 0, 0.01)", "band_gap_with_spin_orbit_eV": 1.09}, "structure": {"origin_choice": 2, "cell": {"a": 5.414, "b": 6.134, "c": 4.684}, "sites": [["Be", "4e", 0.25, 0.0465, 0.182], ["B", "2a", 0.25, 0.25, 0.5204], ["B", "2b", 0.25, 0.75, 0.5021], ["B", "4f", 0.5017, 0.25, 0.007], ["C", "2a", 0.25, 0.25, 0.8547], ["C", "2b", 0.25, 0.75, 0.1671], ["C", "4f", 0.0071, 0.25, 0.3384]], "relaxed_in": "r²SCAN", "starting_structure": "a calculated one from the Materials Project"}, "ground_state": {"method": "r²SCAN", "program": "dft", "energy_above_hull_meV_per_atom": 12, "band_gap_eV": 0.42, "magnetic_order": "none"}, "notes_on_the_results": {"notes": ["The gap with spin–orbit coupling is HSE06's, less the 0.01 eV that the coupling takes from the gap in r²SCAN on this structure."]}, "run_times": {"this_property": ["HSE06 single point with band energies (20 atoms, 108 k-points, bands at 3 k-points): 19 s on 16 vCPUs (AMD EPYC).", "r²SCAN+SOC single point with band energies (20 atoms, 96 k-points, with a search for the band edges over many further k-points): 6 s on 16 vCPUs (AMD EPYC).", "Together these used 6.7 vCPU-minutes.", "Of these, the runs added for a study of the band edges with spin–orbit coupling (methods run: r²SCAN+SOC) used 96 vCPU-seconds.", "A calculation may also rest on runs that weren't added for it."]}}